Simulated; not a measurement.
{"property": "formation energy and charge levels of a defect in a 2D semiconductor or insulator", "host": "monolayer WS₂ (2H) under 2% biaxial tension", "formula": "WS2", "defect": "Co on a site of W", "symbol": "Co_W", "series": ["Atoms on a site of W, in monolayer WS₂ under 2% biaxial tension, with what is put in changing", "Co_W in monolayer WS₂, with the biaxial strain changing"], "method": "Plane-wave PAW DFT in our DFT code, on a free-standing monolayer that repeats only in its plane, with no symmetry and no vibrations. r²SCAN+rVV10 made 93 rough relaxations in a cell of 48 sites at one k-point, from different sites, remade bonds, random moves and net spins, and from the lowest neutral shapes among 120 relaxations in a learned potential. The search had no starts from the learned potential PET-MAD. In 3,051 other cases its starts gave a neutral form over 0.1 eV (4% of a typical gap) below the other first starts' in 1.0%, and such a form of another defect in 2.4%. That test covered only neutral states. r²SCAN+rVV10 relaxed the lowest few at each charge in the main cell of 108 sites at Γ, and HSE06, which has no dispersion here, relaxed the lowest few of those, and each charge's shape at the next. r²SCAN+rVV10 also tried HSE06's lowest. rev-vdW-DF2 relaxed only r²SCAN+rVV10's lowest, or failing that HSE06's. Each of these three functionals has its own lattice, which is strained and held. Forces were brought under 0.025 eV/Å. The charges from −2 to +2 were tried. The screened hybrid is a single point on HSE06's structure. It is r²SCAN with a share of exact exchange that follows the sheet's calculated screening, from 6% at short range to 100% at long range. Spin–orbit coupling is only in the values that name it, which are single points with any moment along the normal. Each listed charge's lowest state in the main cell was tested by our DFT code's search for lower electronic states. A charged cell is corrected to a lone defect by our own form of the dielectric-slab correction (after Komsa and others, Phys. Rev. X 4, 031044), with r²SCAN+rVV10's static polarisabilities and the far atoms' potentials.", "lab_check_and_known_error": "This kind missed its lab check for levels, sites and ionisation energies, and passed it for the type of doping. The levels were measured by tunnelling in Mo and W dichalcogenides on substrates, while these sheets are free, and are themselves uncertain by 0.1 to 0.35 eV. With spin–orbit shifts added, HSE06's one-electron levels missed 21 measured depths by 0.30 eV on average (14% of the gap, against a mark of 10%), mostly by being shallower, and ordered 87% of clearly different pairs rightly. Its charge transition levels missed 12 by 0.29 eV (15%), the screened hybrid's by 0.27 (14%), and both ordered only 55% rightly. HSE06 had the measured type of doping in 24 of 26 cases, and the site, shape or spin in 10 of 14, some of them measured on thicker crystals, and two hosts' ionisation energies missed by 3% on average. Before doubtful measurements were set aside those were 25 of 29, 10 of 15 and, for three hosts, 6%. No formation energy was checked against a measurement. In r²SCAN+rVV10, and mostly in Mo and W dichalcogenides, a cell about twice as large moved formation energies and levels by 0.02 eV on average (under 1% of the mean energy or gap), though a shallow carrier's can move by 0.2. In that functional VASP repeated 49 formation energies to 0.02 eV on average (0.7% of their mean size), and 99 levels to under 0.01 eV (0.3% of the gap). In 59 cases from across this kind, a search with three times the starts found an HSE06 state that was over 0.1 eV lower (4% of a typical gap) at 10 of 195 charges, by up to 0.85 eV, though at none in a Mo or W dichalcogenide.", "definitions": "A defect counts as named while its guests stay near their sites and no other atom leaves its own by most of a bond. Other defects of the same atoms, such as swaps, weren't searched in full. Charge transition levels are thermodynamic, between the lowest shapes and spins found at each charge, and include the weakly screened energy of charging a sheet in vacuum. Of the band gaps, only the screened hybrid's and G₀W₀'s have that energy too, so a level just beyond another method's edge (a negative depth) can be inside a free sheet's gap. The screened hybrid's depths can be a few tenths of an eV too large, as its gap is mostly wider than G₀W₀'s and lacks spin–orbit coupling. A substrate or a dielectric would narrow the gap, and make donors and acceptors shallower. A carrier spreads over the cell if its mean weight on the outer half of the atoms is over 60% of that on all. A charge that is only such a carrier isn't counted, and a method that doesn't hold a charge has no value for its levels. A defect that is positive at mid-gap acts as a donor, and one that is negative as an acceptor, while a neutral one may still be a deep trap. There two charges are given where a level lies within 0.1 eV, and a neutral defect's spread carrier counts as given up. The screening length is 2π times the in-plane polarisability. One-electron levels are Kohn–Sham eigenvalues above that method's valence band, aligned by the far atoms with no charge correction. They're among the ten bands on either side of the last filled one, less those that spread over the cell. Without spin or spin–orbit coupling each holds two electrons. HSE06's solid reservoirs have r²SCAN+rVV10's cells, which are scaled to its own minimum unless they hold layers, chains or molecules. In a limit that is rich in one of the host's elements, the monolayer sets the other's, and no further compound is considered. A method in which the monolayer is unstable against its elements has no such limits. Heights count from the bent sheet, and nearest atoms are in Å from the defect's middle, with z along the normal. Moments are Hirshfeld's. A small v is a vacancy.", "notes": ["The functionals differ over magnetic metals, and HSE06 suits them least, so formation energies from metallic Co are less sure, though the levels don't rest on that. In HSE06, r²SCAN+rVV10 and rev-vdW-DF2 that metal has 2.0, 1.7 and 1.6 μB, and a cohesion of 3.2, 4.9 and 5.2 eV an atom.", "At the charge +2, HSE06 didn't hold a further hole at the defect."], "host_values": {"lattice_constants_Å": {"HSE06": [3.222], "r²SCAN+rVV10": [3.233], "rev-vdW-DF2": [3.237]}, "bonds_in_HSE06_Å": {"W–S": [2.41]}, "band_gap_eV": {"HSE06": 1.87, "screened hybrid": 2.42, "r²SCAN+rVV10": 1.47, "rev-vdW-DF2": 1.45, "r²SCAN+rVV10 with spin–orbit coupling": 1.43}, "valence_band_from_the_vacuum_eV": {"HSE06": -6.02, "screened hybrid": -6.32, "r²SCAN+rVV10": -5.82, "rev-vdW-DF2": -5.87, "r²SCAN+rVV10 with spin–orbit coupling": -5.79}, "static_screening_length_in_r²SCAN+rVV10_Å": 39.2, "formation_energy_eV_per_formula_unit": {"HSE06": -2.7, "r²SCAN+rVV10": -2.51, "rev-vdW-DF2": -2.45}}, "formation_energy_when_neutral_eV": {"from hcp Co and bcc W": {"HSE06": 3.82, "r²SCAN+rVV10": 3.75, "rev-vdW-DF2": 3.85}, "on the two limits": "They are lower bounds, since a guest's own compounds with the host's elements may form first, which can raise them by several eV.", "W-rich, with Co from hcp Co": {"HSE06": 3.82, "r²SCAN+rVV10": 3.75, "rev-vdW-DF2": 3.85}, "S-rich, with Co from hcp Co": {"HSE06": 1.12, "r²SCAN+rVV10": 1.24, "rev-vdW-DF2": 1.4}}, "charge_with_the_Fermi_level_at_mid_gap": {"HSE06": "0", "screened hybrid": "0", "r²SCAN+rVV10": "0", "rev-vdW-DF2": "0"}, "charges_stable_within_the_gap": {"HSE06": [1, 0, -1], "screened hybrid": [1, 0, -1]}, "charge_transition_levels": [{"transition": "(+1/0)", "from_the_vacuum_eV": {"HSE06": -5.85, "screened hybrid": -5.84, "r²SCAN+rVV10": -5.79, "rev-vdW-DF2": -5.78, "r²SCAN+rVV10 with spin–orbit coupling": -5.79}, "above_the_valence_band_eV": {"HSE06": 0.17, "screened hybrid": 0.48, "r²SCAN+rVV10": 0.02, "rev-vdW-DF2": 0.08, "r²SCAN+rVV10 with spin–orbit coupling": 0.0}, "below_the_conduction_band_eV": {"HSE06": 1.7, "screened hybrid": 1.94, "r²SCAN+rVV10": 1.45, "rev-vdW-DF2": 1.37, "r²SCAN+rVV10 with spin–orbit coupling": 1.43}}, {"transition": "(0/-1)", "from_the_vacuum_eV": {"HSE06": -4.86, "screened hybrid": -4.85, "r²SCAN+rVV10": -4.83, "rev-vdW-DF2": -4.8, "r²SCAN+rVV10 with spin–orbit coupling": -4.8}, "above_the_valence_band_eV": {"HSE06": 1.17, "screened hybrid": 1.47, "r²SCAN+rVV10": 0.99, "rev-vdW-DF2": 1.07, "r²SCAN+rVV10 with spin–orbit coupling": 0.99}, "below_the_conduction_band_eV": {"HSE06": 0.71, "screened hybrid": 0.95, "r²SCAN+rVV10": 0.48, "rev-vdW-DF2": 0.38, "r²SCAN+rVV10 with spin–orbit coupling": 0.44}}, {"transition": "(-1/-2)", "from_the_vacuum_eV": {"HSE06": -3.82, "screened hybrid": -3.83, "r²SCAN+rVV10": -3.83, "rev-vdW-DF2": -3.81, "r²SCAN+rVV10 with spin–orbit coupling": -3.82}, "above_the_valence_band_eV": {"HSE06": 2.21, "screened hybrid": 2.49, "r²SCAN+rVV10": 1.99, "rev-vdW-DF2": 2.06, "r²SCAN+rVV10 with spin–orbit coupling": 1.97}, "below_the_conduction_band_eV": {"HSE06": -0.33, "screened hybrid": -0.07, "r²SCAN+rVV10": -0.52, "rev-vdW-DF2": -0.61, "r²SCAN+rVV10 with spin–orbit coupling": -0.54}}], "agreement_of_the_methods": "HSE06, r²SCAN+rVV10 and rev-vdW-DF2 agree on the sign of the formation energy from the elements, and span 0.10 eV, or 3% of the largest. HSE06, screened hybrid, r²SCAN+rVV10 and rev-vdW-DF2 agree on its charge at mid-gap. From the vacuum, the 4 functionals' (+1/0) levels span 0.07 eV, or 4% of HSE06's gap. From the vacuum, the 4 functionals' (0/-1) levels span 0.06 eV, or 3% of HSE06's gap. From the vacuum, the 4 functionals' (-1/-2) levels span 0.02 eV, or 1% of HSE06's gap.", "states": [{"charge": 1, "method": "HSE06", "net_spin_μB": 2, "structure": "One Co lies on a site of W, with 6 S at 2.46 (×4) and 2.49 (×2) Å and 6 W at 3.26 (×4) and 3.28 (×2) Å.", "largest_moments_μB": ["Co 2.36", "W -0.21", "W -0.21", "W -0.12", "W -0.12", "S 0.09", "S 0.09"], "Bader_charges_e": ["Co +0.90"], "one_electron_levels_in_the_gap_eV": {"HSE06": ["0.79 (×2): up, empty, 60% on W, 36% on S", "1.22: up, empty, 63% on W, 32% on S, 5% on Co", "0.97: down, empty, 48% on W, 35% on S, 17% on Co", "1.08: down, empty, 60% on W, 31% on S, 10% on Co"], "r²SCAN+rVV10 with spin–orbit coupling": ["0.35: empty", "0.51: empty", "0.73: empty", "0.76: empty", "0.82: empty", "0.94: empty"]}, "charge_correction_eV": 0.71, "nearest_atoms": ["Co 0.00 0.00 0.00", "S 1.67 -0.97 -1.53", "S -1.67 -0.97 -1.53", "S 1.67 -0.97 1.53", "S -1.67 -0.97 1.53", "S 0.00 1.96 1.53", "S 0.00 1.96 -1.53", "W 3.25 -0.07 0.00", "W -3.26 -0.07 0.00", "W 1.65 -2.82 0.00", "W -1.66 -2.81 0.00", "W 1.59 2.87 0.00", "W -1.59 2.87 0.00"], "next_states_found": [{"higher_by_eV": {"HSE06": 0.39}, "net_spin_μB": 2, "structure": "One Co lies 0.23 Å sideways from a site of W, with 6 S at 2.30 (×4) and 2.59 (×2) Å and 5 W at 3.07, 3.12, 3.18, 3.37 and 3.39 Å."}, {"higher_by_eV": {"HSE06": 0.49}, "net_spin_μB": 0, "structure": "One Co lies 0.26 Å along the normal and 0.43 Å sideways from a site of W, with 5 S at 2.21 (×2), 2.29 (×2) and 2.38 Å and 4 W at 2.91 (×2) and 3.25 (×2) Å. From it, that site's other neighbours are 1 S at 3.35 Å."}]}, {"charge": 0, "method": "HSE06", "net_spin_μB": 3, "structure": "One Co lies 0.10 Å sideways from a site of W, with 6 S at 2.43 (×2) and 2.49 (×4) Å and 6 W at 3.19 (×2), 3.25 (×2) and 3.36 (×2) Å.", "largest_moments_μB": ["Co 2.42", "W 0.30", "W 0.27", "W -0.24", "W -0.20", "S 0.12", "S 0.12"], "Bader_charges_e": ["Co +0.93"], "one_electron_levels_in_the_gap_eV": {"HSE06": ["0.27: up, filled, 60% on W, 36% on S", "1.03: up, empty, 58% on W, 37% on S, 5% on Co", "1.27: up, empty, 63% on W, 32% on S, 5% on Co", "1.26: down, empty, 50% on W, 32% on S, 18% on Co", "1.43: down, empty, 62% on W, 30% on S, 8% on Co"], "r²SCAN+rVV10 with spin–orbit coupling": ["0.01 (×2): filled", "0.31: filled", "0.65: empty", "0.81: empty", "1.01: empty", "1.12: empty", "1.24: empty"]}, "nearest_atoms": ["Co 0.00 0.00 0.00", "S -1.62 -0.95 1.54", "S -1.63 -0.95 -1.54", "S 1.75 -0.90 1.52", "S 1.75 -0.90 -1.52", "S 0.10 1.97 1.52", "S 0.10 1.97 -1.52", "W -3.18 -0.02 0.00", "W -1.59 -2.77 0.00", "W 1.76 -2.74 0.00", "W -1.48 2.89 0.00", "W 3.36 0.03 0.00", "W 1.72 2.89 0.00"], "next_states_found": [{"higher_by_eV": {"HSE06": 0.15}, "net_spin_μB": 1, "structure": "One Co lies 0.15 Å sideways from a site of W, with 6 S at 2.41 (×2) and 2.51 (×4) Å and 6 W at 3.15 (×2), 3.25 (×2) and 3.42 (×2) Å. Its moments are opposed (a broken-symmetry state), so this isn't a true gap between multiplets."}, {"higher_by_eV": {"HSE06": 0.42}, "net_spin_μB": 3, "structure": "One Co lies 0.25 Å sideways from a site of W, with 6 S at 2.30 (×4) and 2.60 (×2) Å and 4 W at 3.05 (×2) and 3.30 (×2) Å."}]}, {"charge": -1, "method": "HSE06", "net_spin_μB": 4, "structure": "One Co lies on a site of W, with 6 S at 2.46 (×4) and 2.48 (×2) Å and 6 W at 3.22 (×2) and 3.29 (×4) Å.", "largest_moments_μB": ["Co 2.51", "W 0.27", "W 0.27", "W 0.25", "W 0.25", "W -0.20", "W -0.20"], "Bader_charges_e": ["Co +0.96"], "one_electron_levels_in_the_gap_eV": {"HSE06": ["0.48: up, filled, 57% on W, 38% on S, 5% on Co", "0.58: up, filled, 59% on W, 36% on S, 5% on Co", "1.35: up, empty, 62% on W, 33% on S, 5% on Co", "0.09: down, filled, 58% on W, 30% on S, 12% on Co", "1.61: down, empty, 50% on W, 32% on S, 17% on Co", "1.64: down, empty, 66% on W, 27% on S, 7% on Co"], "r²SCAN+rVV10 with spin–orbit coupling": ["0.18 (×2): filled", "0.48: filled", "0.64: filled", "0.90: empty", "1.22: empty", "1.42: empty"]}, "charge_correction_eV": 0.78, "nearest_atoms": ["Co 0.00 0.00 0.00", "S 1.70 -0.98 1.52", "S 1.70 -0.98 -1.52", "S -1.64 -1.01 1.52", "S -1.64 -1.01 -1.52", "S 0.06 1.93 1.52", "S 0.06 1.93 -1.52", "W -3.22 -0.07 0.00", "W -1.55 2.82 0.00", "W 1.69 -2.84 0.00", "W 3.30 -0.04 0.00", "W -1.64 -2.85 0.00", "W 1.65 2.85 0.00"], "next_states_found": [{"higher_by_eV": {"HSE06": 0.18}, "net_spin_μB": 2, "structure": "One Co lies 0.05 Å sideways from a site of W, with 6 S at 2.46 (×4) and 2.48 (×2) Å and 6 W at 3.23, 3.26 (×2) and 3.31 (×3) Å. Its moments are opposed (a broken-symmetry state), so this isn't a true gap between multiplets."}, {"higher_by_eV": {"HSE06": 0.5}, "net_spin_μB": 2, "structure": "One Co lies 0.21 Å along the normal and 0.54 Å sideways from a site of W, with 5 S at 2.23 (×2), 2.26 (×2) and 2.54 Å and 4 W at 2.83 (×2) and 3.32 (×2) Å. From it, that site's other neighbours are 1 S at 3.32 Å."}]}, {"charge": -2, "method": "HSE06", "net_spin_μB": 5, "structure": "One Co lies on a site of W, with 6 S at 2.44 (×4) and 2.47 (×2) Å and 6 W at 3.26 (×4) and 3.29 (×2) Å.", "largest_moments_μB": ["Co 2.60", "W 0.32", "W 0.32", "W 0.19", "W 0.18", "S 0.14", "S 0.14"], "Bader_charges_e": ["Co +0.98"], "one_electron_levels_in_the_gap_eV": {"HSE06": ["0.13 (×2): up, filled, 84% on S, 12% on Co", "0.63 (×2): up, filled, 56% on W, 38% on S", "0.93: up, filled, 62% on W, 32% on S, 5% on Co", "0.40: down, filled, 55% on W, 29% on S, 16% on Co", "1.77: down, empty, 69% on W, 25% on S, 6% on Co"], "r²SCAN+rVV10 with spin–orbit coupling": ["0.10: filled", "0.21: filled", "0.41 (×2): filled", "0.58: filled", "0.74: filled", "0.86: filled", "1.38: empty"]}, "charge_correction_eV": 3.08, "nearest_atoms": ["Co 0.00 0.00 0.00", "S -1.66 -0.95 1.52", "S -1.66 -0.95 -1.52", "S 1.66 -0.95 1.52", "S 1.66 -0.95 -1.52", "S 0.00 1.94 1.52", "S 0.00 1.94 -1.52", "W -1.63 -2.82 0.00", "W 1.63 -2.82 0.00", "W -3.27 -0.03 0.00", "W 3.27 -0.03 0.00", "W -1.61 2.87 0.00", "W 1.61 2.87 0.00"], "next_states_found": [{"higher_by_eV": {"HSE06": 0.16}, "net_spin_μB": 3, "structure": "One Co lies 0.11 Å sideways from a site of W, with 6 S at 2.40 (×2) and 2.50 (×4) Å and 6 W at 3.18 (×2), 3.28 (×2) and 3.39 (×2) Å. Its moments are opposed (a broken-symmetry state), so this isn't a true gap between multiplets."}]}], "lowest_neutral_shapes_of_the_search": [{"method": "r²SCAN+rVV10, roughly, in the small cell", "above_the_lowest_eV": 0.0, "net_spin_μB": 3, "structure": "One Co lies 0.09 Å sideways from a site of W, with 6 S at 2.42 (×2) and 2.45 (×4) Å and 6 W at 3.19 (×2), 3.24 (×2) and 3.33 (×2) Å."}, {"method": "r²SCAN+rVV10, roughly, in the small cell", "above_the_lowest_eV": 0.13, "net_spin_μB": 1, "structure": "One Co lies 0.25 Å along the normal and 0.49 Å sideways from a site of W, with 5 S at 2.21 (×2), 2.26 (×2) and 2.39 Å and 4 W at 2.85, 2.89, 3.20 and 3.37 Å. From it, that site's other neighbours are 1 S at 3.33 Å."}, {"method": "r²SCAN+rVV10, roughly, in the small cell", "above_the_lowest_eV": 0.32, "net_spin_μB": 1, "structure": "One Co lies 0.35 Å sideways from a site of W, with 6 S at 2.25 (×2), 2.30 (×2), 2.60 and 2.63 Å and 4 W at 2.96, 2.99, 3.25 and 3.36 Å."}, {"method": "r²SCAN+rVV10, roughly, in the small cell", "above_the_lowest_eV": 0.89, "net_spin_μB": 1, "structure": "One S lies 1.24 Å inwards and 0.51 Å sideways from a site of S, with 1 S at 2.09 Å, 1 Co at 2.10 Å and 2 W at 2.37 Å. One Co lies 0.13 Å along the normal and 0.74 Å sideways from a site of W, with 5 S at 2.10 and 2.23 (×4) Å and 4 W at 2.69 (×2), 3.36 and 3.42 Å. From it, that site's other neighbours are 1 S at 3.35 Å. Those two sites are 2.42 Å apart."}], "run_times": ["r²SCAN+rVV10 single point in our DFT code (48 atoms): 14 s on 4 vCPUs (AMD EPYC).", "r²SCAN+rVV10 rough relaxations of the search, up to eight in turn, in our DFT code, 21 runs (48 atoms): 51 to 1,806 s each on 4 vCPUs (AMD EPYC 9755).", "relaxations with a learned potential, and not DFT (48 atoms): 3 s on one shared H100.", "r²SCAN+rVV10 single point in our DFT code, 6 runs (108 atoms): 74 to 182 s each on 16 vCPUs (AMD EPYC 9755, Intel Xeon, Intel Xeon 6975P-C, Intel Xeon Platinum 8488C).", "r²SCAN+rVV10 relaxation in our DFT code, 14 runs (108 atoms): 100 to 279 s each on 16 vCPUs (AMD EPYC 9755, Intel Xeon 6975P-C, Intel Xeon Platinum 8488C).", "HSE06 single point in our DFT code (108 atoms): 12 s on one H200.", "HSE06 relaxation in our DFT code, 15 runs (108 atoms): 17 to 36 s each on one H100.", "HSE06 search for a lower electronic state in our DFT code, 4 runs (108 atoms): 55 to 64 s each on one H100.", "r²SCAN+rVV10 search for a lower electronic state in our DFT code, 7 runs (108 atoms): 405 to 1,248 s each on 16 vCPUs (AMD EPYC 9755).", "screened hybrid single point in our DFT code (108 atoms): 886 s on 16 vCPUs (AMD EPYC 9755).", "screened hybrid single point with a search for a lower electronic state in our DFT code, 4 runs (108 atoms): 114 to 131 s each on one H100.", "rev-vdW-DF2 single point in our DFT code (108 atoms): 20 s on 16 vCPUs (AMD EPYC).", "rev-vdW-DF2 relaxation with a search for a lower electronic state in our DFT code, 4 runs (108 atoms): 222 to 254 s each on 16 vCPUs (AMD EPYC 9755, Intel Xeon 6975P-C).", "r²SCAN+rVV10 spin–orbit single point in our DFT code (108 atoms): 17 s on one H100.", "r²SCAN+rVV10 spin–orbit single point with a search for a lower electronic state in our DFT code, 4 runs (108 atoms): 34 to 55 s each on one H100."]}